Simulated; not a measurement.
{"formula": "KPbVO4", "space_group": "Pnma", "property": "electric field gradients and quadrupole couplings", "method": {"name": "r²SCAN", "program": "dft", "known_error": "In our tests on 74 crystals, 83 quadrupole couplings of various elements lay typically 10% from the measured ones, and within 25% four times in five, though small ones can be far off."}, "notes": ["The gradients are for atoms at rest. Vzz is the tensor's principal value of largest size. A coupling is the size of eQVzz/h, for the isotope's tabulated quadrupole moment Q (Stone, IAEA, INDC(NDS)-0833, 2021). A site's number counts its element's sites in the structure's order.", "Spin–orbit coupling is left out, which can move the gradients at and beside Pb. In our tests it moved some heavy elements' by next to nothing, and Bi's in Bi₂Se₃ by over half.", "We haven't compared a gradient at Pb with measurement, so the known error doesn't cover it.", "The remaining notes are on the crystal's structure and ground state.", "In a chromate or an alkali metal's vanadate, the gap in r²SCAN can be too wide, as four were by 15 to 23% in our tests.", "With spin–orbit coupling a gap in r²SCAN is usually too narrow, so it needn't be nearer the real one than the gap without."], "caution": "Some of these results are doubtful; see the notes after them.", "values": {"sites": {"K": {"Vzz_1e21_V_per_m2": 0.46, "asymmetry": 0.12, "isotope": "39K", "quadrupole_coupling_size_MHz": 0.669, "highest_NQR_line_MHz": 0.335}, "Pb": {"Vzz_1e21_V_per_m2": -19.4, "asymmetry": 0.49}, "V": {"Vzz_1e21_V_per_m2": -1.22, "asymmetry": 0.14, "Vzz_axis": "along a", "isotope": "51V", "quadrupole_coupling_size_MHz": 1.53, "highest_NQR_line_MHz": 0.327}, "O1": {"Vzz_1e21_V_per_m2": 0.5, "asymmetry": 0.41, "isotope": "17O", "quadrupole_coupling_size_MHz": 0.31, "highest_NQR_line_MHz": 0.09}, "O2": {"Vzz_1e21_V_per_m2": 1.88, "asymmetry": 1.0, "isotope": "17O", "quadrupole_coupling_size_MHz": 1.16, "highest_NQR_line_MHz": 0.308}, "O3": {"Vzz_1e21_V_per_m2": 3.77, "asymmetry": 0.3, "isotope": "17O", "quadrupole_coupling_size_MHz": 2.34, "highest_NQR_line_MHz": 0.689}}}, "structure": {"cell": {"a": 7.733, "b": 5.769, "c": 10.105}, "sites": [["K", "4c", 0.1839, 0.25, 0.0951], ["Pb", "4c", 0.0114, 0.25, 0.7178], ["V", "4c", 0.2502, 0.25, 0.4222], ["O", "4c", 0.0386, 0.25, 0.3859], ["O", "4c", 0.2764, 0.25, 0.5936], ["O", "8d", 0.1538, 0.5066, 0.8581]], "relaxed_in": "r²SCAN", "starting_structure": "a calculated one from the Materials Project"}, "ground_state": {"method": "r²SCAN", "program": "dft", "energy_above_hull_meV_per_atom": 0, "magnetic_order": "none"}, "notes_on_the_results": {"notes": ["Among the atoms of V, Vzz lies along 2 different directions.", "By Löwdin's projections, V's d orbitals hold 3.34 electrons, and dxy + dx²−y² − (dxz + dyz)/2 − dz² is −0.06, with z along the axis of Vzz. These counts move charge from anions to cations, so they compare only between sites with like neighbours, and to about 0.03 electron. A positive imbalance makes Vzz more positive, but uneven p orbitals, which aren't counted, often outweigh it.", "Where the asymmetry is near 1, Vzz's sign and axis say little."]}, "run_times": {"this_property": ["r²SCAN single point with electric field gradients (28 atoms, 90 k-points): 11 s on 16 vCPUs (AMD EPYC).", "r²SCAN single point (28 atoms, 90 k-points): 17 s on 16 vCPUs (AMD EPYC).", "Together these used 7.5 vCPU-minutes."]}}